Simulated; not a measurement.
{"formula": "C19H9F6O3P", "space_group": "R-3c", "property": "point defect", "of": {"defect": "O vacancy"}, "method": {"name": "DD-RSH-CAM supercell at one k-point, with the atoms held where r²SCAN+rVV10 left them after a search in PBEsol, and corrected for its size", "program": "VASP 6.6.1, with our DFT code for the band gap and the permittivities, and pydefect 0.10.1 for the correction", "known_error": "Seven anion vacancies' levels were 0.2 eV from measured ones on average."}, "notes": ["Charges from +2 to −2 were calculated, in a supercell of 76 atoms whose images lie 9.2 Å apart. There, at one mean-value k-point, away from Γ, VASP relaxed 13 defect structures with PBEsol, and then, with r²SCAN+rVV10, the best at each charge that the defect held. A relaxation stops, often at its first step in the second functional, once it is predicted to gain under 4 meV more in the first or 8 meV in the second, and that gain is counted. One that runs out of steps may have up to 50 meV left. The size correction (after Kumagai and Oba) uses a static permittivity of 2.9 to 4.7 by axis.", "In our tests on nine oxides of Zn, Cd or main-group metals, DD-RSH-CAM's gap was always wider than the measured one, by 0.7 eV on average. So this gap may be too wide, and levels may lie nearer one edge or both than is given.", "The remaining notes are on the crystal's structure and ground state.", "In a crystal of molecules, the gap in r²SCAN+rVV10 was typically 35 to 45% narrower than by G₀W₀ in our tests."], "caution": "Some of these results are doubtful; see the notes after them.", "values": {"host_band_gap_eV": 3.94, "stable_charges": [0], "further_charges_may_be_stable": true, "transition_levels": []}, "structure": {"cell": {"a": 12.756, "c": 16.429}, "sites": [["C", "6a", 0, 0, 0.25], ["C", "18e", 0.1088, 0, 0.25], ["C", "18e", 0.3227, 0, 0.25], ["C", "36f", 0.0067, 0.4513, 0.9122], ["C", "36f", 0.1075, 0.2181, 0.7481], ["H", "18e", 0.4077, 0, 0.25], ["H", "36f", 0.0783, 0.5289, 0.5914], ["P", "6b", 0, 0, 0], ["O", "18e", 0.7828, 0, 0.25], ["F", "36f", 0.0511, 0.1192, 0.057]], "relaxed_in": "r²SCAN+rVV10", "starting_structure": "a measured one from the Crystallography Open Database"}, "ground_state": {"method": "r²SCAN+rVV10", "program": "our DFT code", "energy_above_hull_meV_per_atom": 194, "magnetic_order": "none"}, "notes_on_the_results": {"notes": ["VASP then ran DD-RSH-CAM on three of the defect's structures and on the perfect cell, with the atoms held. Those are the states that were stable in r²SCAN or might become so, and the hybrid hasn't tested any other charge. The valence-band top is the perfect cell's highest level, moved by r²SCAN's step from its k-point to the true top, and the gap of 3.9 eV is DD-RSH-CAM's by our DFT code. DD-RSH-CAM's share of exact exchange falls from 100% at short range to 32% at long range, which is the inverse of the crystal's electronic permittivity, and is half way between at 0.4 Å.", "A charge of −1 isn't counted, since its last carriers may belong to the host, and stay near the defect only in so small a cell. But it may be a real state of the defect.", "As the Fermi level rises through the gap, the defect's charge seems to go from 0 to −1. (0/−1) isn't settled, and came out 3.32 eV above the valence-band top and 0.63 eV below the conduction-band bottom. No positive state was found to be stable in the gap.", "Counting from the valence-band top, the study from r²SCAN+rVV10's energies, in HSE06's gap of 2.6 eV, has no level in the gap.", "At a charge of 0, its 2 nearest C (at first 1.37 Å away) move about 0.25 Å inwards, and two C have formed a bond of 1.53 Å. At a charge of −1, with one unpaired electron and 35% of the atoms' spin on four C, its 2 nearest C (at first 1.37 Å away) move about 0.3 Å inwards, and two C have formed a bond of 1.51 Å.", "At a charge of −1, DD-RSH-CAM leaves a force of 1.0 eV/Å, net of any in the perfect cell, on an atom, so that state might gain up to some tenths of an eV by relaxing.", "The remaining notes are on the crystal's structure and ground state.", "Its volume ends 5% smaller than in the measured structure from which it began. The calculation leaves out thermal and zero-point expansion."]}, "run_times": {"this_property": ["Our DFT code, r²SCAN DFPT permittivity and Born charges with their ground state (76 atoms, 3×3×3 k-mesh, further k-points of its own for the field's response): 63 s on 16 vCPUs (Intel Xeon).", "Our DFT code, RPA@r²SCAN dielectric matrix at one q-point with its ground state (76 atoms, 1 k-point, 3,219 empty bands, 100 eV screening cutoff): 4.7 min on 16 vCPUs (Intel Xeon).", "Our DFT code, DD-RSH-CAM single point (76 atoms, 3×3×3 k-mesh): 5.8 min on 32 vCPUs (Intel Xeon).", "Our DFT code, r²SCAN single point, 2 runs (76 atoms): 17 s (54 k-points) and 19 s (3×3×3 k-mesh) on 16 vCPUs (Intel Xeon).", "Our DFT code, r²SCAN single point with band energies, 3 runs (76 atoms): from 14 s (32 k-points, bands at 4 k-points) to 22 s (3×3×3 k-mesh, bands at 24 k-points) on 16 vCPUs (Intel Xeon), summing to 57 s.", "Our DFT code, HSE06 single point (76 atoms, 3×3×3 k-mesh): 2.5 min on 32 vCPUs (Intel Xeon).", "Our DFT code, r²SCAN DFPT Γ-point phonons, permittivity and Born charges with their ground state (76 atoms, 3×3×3 k-mesh, further k-points of its own for the field's response): 5.1 min on 16 vCPUs (Intel Xeon).", "pydefect, finite-size charge corrections, 14 runs: 2 to 4 s each on 4 vCPUs, summing to 39 s.", "Its runs, timed or not, include those on the perfect crystal, and the semilocal search for the defect's structures."]}}